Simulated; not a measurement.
{"formula": "Na3GaH6", "space_group": "Cmc2_1", "property": "relaxed structure and formation energy", "method": {"name": "r²SCAN", "program": "dft", "known_error": "On compounds other than oxides and halides in our tests, it missed measured formation enthalpies by 0.06 eV per atom and volumes by 1.6% on average. Its competing phases and elements may have used any of our builds. Put on one zero, their energies agreed within 0.13 meV per atom in nine of ten, but about one magnetic run in fifty ended in another state."}, "notes": ["The hull is built from a list of measured and predicted phases of these elements, in the same method. Most of those were relaxed by a learned potential and then loosely by DFT, which in a few left the potential's cell as it was.", "The formation energy leaves out zero-point energy, which matters with so much hydrogen.", "A label such as Na1 counts that element's sites, in the structure's order.", "The formation energy is relative to bcc Na, α-Ga and H₂ molecules.", "The gap in r²SCAN is typically 20 to 30% too narrow, by our tests."], "values": {"formation_energy_eV_per_atom": -0.163, "energy_above_hull_meV_per_atom": 51, "cohesive_energy_eV_per_atom": 2.17, "band_gap_eV": 2.88, "gap_is_direct": false, "least_direct_gap_eV": 2.95, "density_g_per_cm3": 1.61, "volume_Å3_per_atom": 14.92, "magnetic_order": "none", "dimensions_of_bonding": 3, "is_polar": true, "nearest_neighbours_Å": {"Ga–H": 1.58, "Na–H": 2.14}, "neighbours": {"Na1 and Na2": "5 H at 2.14 to 2.57 Å [distorted NaH₅ square pyramid]", "Ga": "4 H (2 at 1.58, 1 at 1.59 and 1 at 1.62 Å) [GaH₄ tetrahedron, angles 105 to 112°]", "H1": "1 Ga at 1.62 Å and 3 Na (1 at 2.53 and 2 at 2.57 Å)", "H2": "1 Ga at 1.59 Å and 2 Na at 2.39 Å", "H3": "1 Ga at 1.58 Å and 1 Na at 2.41 Å", "H4": "4 Na (1 at 2.14, 1 at 2.16 and 2 at 2.27 Å)"}, "shortest_distances_of_other_pairs_Å": {"Na–Na": 3.16, "Na–Ga": 3.36}, "lowest_mixture_of_other_formulas": [{"formula": "NaGaH4", "space_group": "Cmcm", "share_of_atoms": 0.6, "formation_energy_eV_per_atom": -0.165, "structure_is_from": "the Materials Project"}, {"formula": "NaH", "space_group": "Fm-3m", "share_of_atoms": 0.4, "formation_energy_eV_per_atom": -0.288, "structure_is_from": "the Materials Project"}], "energy_above_that_mixture_meV_per_atom": 51}, "structure": {"cell": {"a": 9.339, "b": 10.507, "c": 6.082}, "sites": [["Na", "4a", 0, 0.0632, 0], ["Na", "8b", 0.2151, 0.4021, 0.0208], ["Ga", "4a", 0, 0.3326, 0.5939], ["H", "4a", 0, 0.287, 0.8478], ["H", "4a", 0, 0.4842, 0.6064], ["H", "8b", 0.1403, 0.2857, 0.4744], ["H", "8b", 0.1651, 0.0095, 0.2575]], "relaxed_in": "r²SCAN", "before_relaxation": {"source": "a calculated one from the Alexandria database", "space_group": "Cmc2_1", "cell": {"a": 9.28, "b": 10.466, "c": 5.981}, "sites": [["Na", "4a", 0, 0.0654, 0], ["Na", "8b", 0.2162, 0.3979, 0.0289], ["Ga", "4a", 0, 0.3356, 0.5779], ["H", "4a", 0, 0.2834, 0.8346], ["H", "4a", 0, 0.4884, 0.5999], ["H", "8b", 0.142, 0.2903, 0.4506], ["H", "8b", 0.1658, 0.0139, 0.2589]]}}, "notes_on_the_results": {"notes": ["DFT reaches this structure both by itself and after a learned potential has taken the relaxation's first steps. No distortion of lower symmetry was looked for, except any that an order of spins or orbitals brings, so the crystal may be unstable against one.", "Through its 5 H, Na1 shares edges with 4 Na, and corners with 6 Na (Na–H–Na 107 to 139°) and 1 Ga. Through its 5 H, Na2 shares edges with 2 Na, and corners with 5 Na (Na–H–Na 107 to 139°) and 3 Ga. Through its 4 H, Ga shares corners with 7 Na.", "Another structure of this formula, one built by analogy with a form of Na₃AlH₆, in space group P2_1/c, lies 29 meV per atom above the crystal.", "No moments survive from a start with parallel spins.", "The band gap is indirect, from a point near k = (0.33, 0, 0) to a point near k = (0, 0.52, 0). The least direct gap lies at a point near k = (0, 0.46, 0). Here k is in the reciprocal axes of the conventional cell."]}, "run_times": {"relaxation_and_ground_state": ["The learned potential PET-MAD, first guess at the structure, which DFT may not use (20 atoms): 16 s on 4 vCPUs (AMD EPYC).", "r²SCAN single point, 3 runs (20 atoms): from 21 s (32 k-points, spin-polarised) to 36 s (36 k-points, spin-polarised) on 4 vCPUs (Intel Xeon), summing to 83 s.", "r²SCAN relaxation (20 atoms, 36 k-points, 9 steps): 25 s on 16 vCPUs (Intel Xeon).", "r²SCAN relaxation, 2 runs (20 atoms): 21 s (24 k-points, 4 steps) and 26 s (32 k-points, 6 steps) on 4 vCPUs (Intel Xeon).", "r²SCAN single point with band energies, 2 runs (20 atoms, 32 k-points): 7 s (bands at 56 k-points) and 10 s (bands at 33 k-points) on 16 vCPUs (Intel Xeon).", "r²SCAN single point with band energies (20 atoms, 32 k-points, bands at 10 k-points): 15 s on 4 vCPUs (Intel Xeon).", "Together these used 22 vCPU-minutes."]}}